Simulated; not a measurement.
{"material": "amorphous Si₃₆N₃₄H₃₀ at 2.530 g/cm³", "nominal_atomic_percent": {"H": 30.0, "N": 34.0, "Si": 36.0}, "how_its_cells_were_made": "Learned potentials (NEPs) cooled 6 melts of about 127 atoms (starting temperature 3600 to 4000 K) at 8 to 34 K/ps, at the stated density. Of several coolings of each, the amorphous one of lowest energy was annealed by the learned potential PET-MAD. The amorphous ones were 1 from NEP89 and 5 from the NEP fitted to PBEsol. VASP, in r²SCAN+rVV10 without spin, then relaxed each glass's atoms at 0 K. Springs hindered gas molecules from forming while it was hot. The density is an input. So fast a quench leaves far more dangling bonds than a real film has, and the composition may really crystallise or unmix.", "cell": "Number 3 of 6. One cell's values scatter about the glass's.", "atoms_in_the_cell": {"H": 38, "N": 44, "Si": 46}, "structure": {"method": "A learned potential's quench, last relaxed in r²SCAN+rVV10 by our DFT code.", "cubic_cell_side_angstrom": 10.851, "positions_angstrom": {"H": [[3.71, 1.99, 10.03], [4.07, 6.78, 4.12], [0.62, 1.76, 5.27], [10.53, 2.93, 10.28], [4.23, 0.22, 0.23], [10.57, 2.03, 1.74], [10.7, 5.37, 3.89], [10.02, 0.82, 6.21], [5.49, 8.85, 9.33], [4.92, 7.43, 7.66], [3.47, 1.47, 7.83], [1.6, 1.89, 0.73], [9.52, 9.24, 3.08], [5.02, 2.9, 10.53], [8.63, 1.81, 9.12], [1.7, 4.05, 10.75], [8.43, 9.81, 5.53], [8.82, 0.43, 1.23], [9.64, 9.66, 7.37], [2.36, 6.32, 9.0], [9.94, 3.27, 4.11], [4.12, 1.5, 1.77], [2.48, 3.49, 8.37], [0.6, 2.45, 7.26], [7.85, 8.33, 7.07], [1.05, 6.89, 4.87], [4.51, 7.02, 9.66], [10.28, 0.77, 8.57], [2.81, 3.35, 2.0], [5.68, 5.91, 3.26], [8.11, 10.36, 9.11], [1.24, 1.82, 9.24], [1.22, 7.43, 2.61], [4.56, 4.76, 8.53], [10.72, 8.0, 6.68], [0.49, 8.38, 8.59], [10.43, 0.77, 10.79], [10.3, 9.69, 9.78]], "N": [[6.71, 3.53, 9.45], [6.35, 7.34, 5.47], [3.72, 0.68, 8.42], [3.13, 9.72, 2.09], [4.55, 7.34, 1.95], [6.29, 4.71, 1.23], [5.76, 9.83, 9.35], [5.58, 3.51, 3.83], [10.64, 4.56, 1.33], [3.02, 10.72, 4.84], [9.75, 0.75, 3.6], [5.95, 9.57, 1.31], [1.7, 6.53, 2.48], [9.37, 7.0, 4.8], [10.72, 7.09, 10.73], [6.47, 1.17, 7.81], [0.45, 9.27, 1.63], [3.76, 5.47, 0.64], [4.02, 2.76, 10.62], [4.97, 9.79, 6.68], [7.72, 10.06, 4.84], [1.21, 0.51, 2.95], [6.79, 6.06, 8.23], [8.01, 4.94, 3.57], [1.83, 10.46, 10.28], [8.54, 5.34, 10.44], [5.99, 3.64, 6.67], [8.81, 7.73, 9.04], [7.33, 7.82, 2.93], [0.49, 9.39, 4.67], [7.97, 2.23, 5.28], [5.46, 1.19, 5.19], [8.35, 2.91, 0.87], [2.68, 8.26, 6.01], [6.66, 1.09, 10.76], [1.36, 10.46, 7.24], [7.01, 1.25, 2.86], [3.16, 8.84, 8.57], [2.51, 7.92, 0.23], [5.23, 9.4, 3.94], [6.58, 7.16, 0.1], [9.56, 6.83, 2.01], [4.09, 1.32, 2.78], [8.61, 8.99, 0.59]], "Si": [[4.67, 9.02, 2.34], [8.54, 6.63, 3.34], [3.0, 6.81, 1.43], [2.43, 10.36, 8.65], [7.7, 1.35, 1.28], [9.25, 5.7, 6.09], [7.42, 6.94, 6.82], [5.26, 10.8, 8.03], [0.35, 1.7, 3.82], [3.07, 3.96, 0.39], [0.41, 5.71, 7.4], [4.69, 10.49, 5.17], [10.07, 3.05, 0.84], [10.52, 0.02, 7.34], [2.67, 4.19, 5.34], [9.82, 5.85, 0.62], [5.38, 6.19, 0.93], [2.32, 6.53, 6.02], [8.88, 9.31, 9.77], [7.65, 6.62, 9.65], [10.09, 8.22, 1.11], [10.75, 7.9, 5.21], [1.46, 3.65, 7.29], [3.12, 7.48, 9.57], [5.98, 4.5, 8.2], [6.73, 8.68, 4.34], [8.69, 3.79, 4.78], [4.84, 6.43, 5.34], [7.17, 1.85, 9.26], [1.87, 3.42, 3.33], [2.83, 0.19, 3.17], [5.59, 10.59, 0.01], [4.97, 4.18, 5.34], [6.53, 2.03, 6.29], [5.52, 1.82, 3.57], [8.15, 0.8, 4.15], [1.86, 9.77, 5.68], [10.52, 7.24, 9.05], [7.18, 8.37, 1.26], [4.0, 8.43, 7.13], [1.97, 9.41, 0.81], [10.75, 10.13, 3.13], [0.98, 1.09, 10.49], [6.42, 4.7, 2.95], [7.44, 4.11, 0.09], [0.68, 5.16, 2.7]]}}, "density": {"method": "It's an input.", "g_per_cm3": 2.53}, "pressure": {"method": "The static pressure at that density, in r²SCAN+rVV10 by our DFT code.", "known_error": "It was within 1.5 GPa of VASP's in 19 films. It depends on the quench, and isn't a prediction of a deposited film's stress.", "gpa": 3.9}, "thermal_conductivity": {"method": "Calculated by the harmonic theory of Allen and Feldman, in r²SCAN+rVV10 without spin, by our plane-wave PAW DFT code. That relaxed the cell's atoms again at its volume, to 0.003 eV/Å, and found its force constants by perturbation theory, at 500 eV and the k-point (¼, ¼, ¼). They were interpolated to 4×4×4 wavevectors, with the long-ranged forces of the Born charges. A mode's diffusivity sums its couplings to the others by the heat flux, and we gave that sum's delta function a Gaussian's standard deviation of 1.7 meV, which is four spacings of the lower half of the modes. The modes have Bose–Einstein statistics, and the structure is frozen at every temperature. Anharmonicity, the long free paths of sound waves, any electrons' heat and a film's interfaces are left out.", "known_error": "It failed its check, and can read far too low. For 17 films of silicon nitride, silicon and carbon at room temperature, it gave a median 0.7 of the measured value, and 0.4 to 1.0 for eight in ten. It told them apart no better than one constant does. Hydrogenated silicon came out at a third of the measured value, and a bulk diamond-like carbon at under a tenth. Three carbon films read 0.8 to 1.5 at room temperature, and 0.4 to 0.9 at 100 K.", "cautions": ["Some of these results are doubtful; see the notes after them."], "at_300_k_w_per_m_k": 0.975, "along_x_y_and_z_at_300_k_w_per_m_k": [0.94, 0.954, 1.03], "by_temperature_w_per_m_k": {"100 K": 0.4, "150 K": 0.608, "200 K": 0.765, "250 K": 0.884, "300 K": 0.975, "400 K": 1.1, "500 K": 1.18, "600 K": 1.23}, "notes_on_the_results": {"cautions": ["In this cell, halving or doubling the Gaussian changes the value at 100 K by 14%."]}}, "dielectric_response": {"method": "Perturbation theory in r²SCAN+rVV10 by our DFT code, on a shifted 2×2×2 mesh, with the ions' part from the harmonic modes at Γ. One soft mode can dominate that part in a cell.", "known_error": "These weren't checked against measurements, and defect levels in a quenched cell's gap can inflate them. In 16 cells the electronic constant was a median 7% above that of a method in VASP, and the static one 11%.", "electronic_dielectric_constant": 4.8, "static_dielectric_constant": 8.71, "mean_born_charges_e": {"H": -0.35, "N": -2.52, "Si": 2.7}}, "run_times": ["r²SCAN+rVV10 relaxation, perturbation theory with a field and Allen–Feldman sums in our DFT code (128 atoms): 789 s on 16 vCPUs (AMD EPYC)."]}